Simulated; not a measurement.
{"formula": "LaMgSn6", "space_group": "P4/mmm", "property": "electric field gradients and quadrupole couplings", "method": {"name": "r²SCAN", "program": "dft", "known_error": "In our tests on 74 crystals, 83 quadrupole couplings of various elements lay typically 10% from the measured ones, and within 25% four times in five, though small ones can be far off."}, "notes": ["The gradients are for atoms at rest. Vzz is the tensor's principal value of largest size. A coupling is the size of eQVzz/h, for the isotope's tabulated quadrupole moment Q (Stone, IAEA, INDC(NDS)-0833, 2021). A site's number counts its element's sites in the structure's order.", "Spin–orbit coupling is left out, which can move the gradients at and beside Sn. In our tests it moved some heavy elements' by next to nothing, and Bi's in Bi₂Se₃ by over half.", "The remaining notes are on the crystal's structure and ground state.", "r²SCAN puts grey tin, the reference for Sn, about 0.1 eV per atom too far below white tin, the metal (against the real difference in Mehl et al., arXiv:2010.07168). So a metal's formation energy can be about 0.1 eV too high for each Sn atom, as our fit to measured intermetallics also finds, with a wide scatter. That changes its energy above the hull only where elemental Sn is a competing phase."], "caution": "Some of these results are doubtful; see the notes after them.", "structure": {"cell": {"a": 6.874, "c": 4.494}, "sites": [["La", "1a", 0, 0, 0], ["Mg", "1c", 0.5, 0.5, 0], ["Sn", "2f", 0, 0.5, 0], ["Sn", "4k", 0.2706, 0.2706, 0.5]], "relaxed_in": "r²SCAN", "starting_structure": "a calculated one from the Alexandria database"}, "values": {"sites": {"La": {"Vzz_1e21_V_per_m2": 1.99, "asymmetry": 0.0, "Vzz_axis": "along c", "isotope": "139La", "quadrupole_coupling_size_MHz": 9.92, "highest_NQR_line_MHz": 2.13}, "Mg": {"Vzz_1e21_V_per_m2": -0.5, "asymmetry": 0.0, "isotope": "25Mg", "quadrupole_coupling_size_MHz": 2.42, "highest_NQR_line_MHz": 0.725}, "Sn1": {"Vzz_1e21_V_per_m2": -20.4, "asymmetry": 0.08}, "Sn2": {"Vzz_1e21_V_per_m2": 11.9, "asymmetry": 0.52}}}, "ground_state": {"method": "r²SCAN", "program": "dft", "energy_above_hull_meV_per_atom": 71, "magnetic_order": "none"}, "notes_on_the_results": {"notes": ["At Mg, Sn1 and Sn2, a coarser mesh of k-points may change the gradient by up to a quarter, or by 0.04 × 10²¹ V/m² where it is small."]}, "run_times": {"this_property": ["r²SCAN single point with electric field gradients (8 atoms, 1,944 k-points): 15 s on 16 vCPUs (AMD EPYC).", "r²SCAN single point with electric field gradients (8 atoms, 882 k-points): 24 s on 4 vCPUs (AMD EPYC).", "Together these used 5.6 vCPU-minutes."]}}